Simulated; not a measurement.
{"formula": "PrBi2O4I", "space_group": "P4/mmm", "property": "Seebeck coefficient against doping and temperature", "of": {"carriers": "holes"}, "method": {"name": "Boltzmann equation at a constant relaxation time, on HSE06's bands without spin–orbit coupling, as our own script fitted them to its levels and r²SCAN's", "program": "Our DFT code and BoltzTraP2 26.3.1", "known_error": "In our only tests with gaps over 1 eV in r²SCAN, on three oxides and TiCoSb, whose gaps reach 2.2 eV, it fell short of all 14 measured coefficients, typically by a third. Those tests were with spin–orbit coupling."}, "notes": ["BoltzTraP2 interpolated the bands from 247 k-points that symmetry leaves distinct, and misses further points near the edges by about 1 meV.", "Each mass is that of one parabolic band with as many holes and the same conductivity or Seebeck coefficient.", "While one sign of carrier conducts, the coefficient depends on how the relaxation time changes with energy, and not on its length. The second set of values has scattering in proportion to the density of states, which in doped crystals missed measurements by more, nearly always falling short, and sometimes had the wrong sign.", "Doping only moves the Fermi level in the static crystal's bands, which is crude at 10²¹ per cm³. Phonon drag and polarons are left out, and whether the crystal can be so doped or so heated isn't calculated.", "The remaining notes are on the crystal's structure and ground state.", "Pr is calculated as trivalent, with its 4f electrons held in the core, so their moment and levels are left out. Its PAW file is pslibrary's, regenerated with an added f projector that was set by agreement with VASP.", "Pr's filled 4f level can really lie above the anions' bands, and narrow the gap greatly.", "The gap in r²SCAN is typically 20 to 30% too narrow, by our tests.", "With spin–orbit coupling a gap in r²SCAN is usually too narrow, so it needn't be nearer the real one than the gap without.", "The ground state's values with spin–orbit coupling are our DFT code's without it, plus the changes that VASP finds in r²SCAN, since our DFT code can't add it with our PAW files that hold 4f electrons in the core."], "caution": "Some of these results are doubtful; see the notes after them.", "values": {"net_doping_per_cm3": [1e+18, 1e+19, 1e+20, 1e+21], "seebeck_coefficient_microvolt_per_K": {"300 K": [608, 409, 213, 50], "600 K": [680, 482, 285, 113], "900 K": [736, 538, 341, 163]}, "seebeck_coefficient_with_scattering_by_density_of_states_microvolt_per_K": {"300 K": [583, 385, 190, 21], "600 K": [645, 447, 250, 68], "900 K": [691, 492, 295, 114]}, "seebeck_coefficient_by_axis_microvolt_per_K": {"a": {"300 K": [607, 409, 212, 49], "600 K": [678, 480, 283, 109], "900 K": [731, 533, 336, 157]}, "c": {"300 K": [720, 529, 383, 221], "600 K": [933, 735, 533, 289], "900 K": [918, 720, 518, 291]}}, "conductivity_over_relaxation_time_1e18_per_ohm_m_s": {"300 K": [0.036, 0.36, 3.5, 26], "600 K": [0.03, 0.3, 2.9, 24], "900 K": [0.026, 0.26, 2.5, 23]}, "conductivity_over_relaxation_time_by_axis_1e18_per_ohm_m_s": {"a": {"300 K": [0.054, 0.53, 5.2, 38], "600 K": [0.044, 0.44, 4.3, 35], "900 K": [0.038, 0.38, 3.7, 32]}, "c": {"300 K": [0.00015, 0.0015, 0.015, 0.77], "600 K": [0.00077, 0.0078, 0.085, 1.8], "900 K": [0.0019, 0.019, 0.2, 2.9]}}, "fermi_level_below_the_valence_band_top_eV": {"300 K": [-0.13, -0.07, 0.0, 0.13], "600 K": [-0.3, -0.18, -0.06, 0.11], "900 K": [-0.5, -0.32, -0.14, 0.08]}, "conductivity_mass_in_electron_masses": {"300 K": [0.79, 0.79, 0.81, 1.1], "600 K": [0.94, 0.95, 0.97, 1.2], "900 K": [1.1, 1.1, 1.1, 1.2]}, "seebeck_mass_in_electron_masses": {"300 K": [2.4, 2.4, 2.3, 1.7], "600 K": [2.1, 2.1, 2.1, 2.1], "900 K": [2.2, 2.2, 2.2, 2.3]}, "highest_power_factor_over_relaxation_time_1e10_W_per_m_K2_s": {"300 K": 17, "600 K": 33, "900 K": 60}, "doping_at_that_power_factor_per_cm3": {"300 K": 2e+20, "600 K": 4e+20, "900 K": 1e+21}, "seebeck_coefficient_at_that_power_factor_microvolt_per_K": {"300 K": 171, "600 K": 165, "900 K": 163}}, "structure": {"cell": {"a": 3.993, "c": 9.766}, "sites": [["Pr", "1a", 0, 0, 0], ["Bi", "2h", 0.5, 0.5, 0.2598], ["O", "4i", 0, 0.5, 0.1519], ["I", "1b", 0, 0, 0.5]], "relaxed_in": "r²SCAN", "starting_structure": "a measured one from the Crystallography Open Database"}, "ground_state": {"method": "r²SCAN", "program": "our DFT code", "energy_above_hull_meV_per_atom": 0, "magnetic_order_without_4f_moments": "none"}, "notes_on_the_results": {"notes": ["The bands are r²SCAN's, corrected by a fit to HSE06's own levels at 58 k-points. Near the edges the fit misses a point that is left out of it by about 4 meV, on average.", "The bands have a gap of 2.02 eV, against a gap of 1.61 eV in r²SCAN. The 4f electrons of Pr are held in the core. That leaves out their moments, which would scatter the carriers, and their levels, which may lie in the gap and trap them.", "Within 0.3 eV of their top, the valence bands have maxima at X (2 valleys) and at R (2 valleys, 0.26 eV lower). Valleys with a barrier of under 15 meV between them count as one.", "These bands leave out spin–orbit coupling, which our DFT code can't give with the PAW files that we made to hold 4f in the core. It would change the coefficient wherever it splits or moves a band's edge. In VASP's r²SCAN, the bands have a gap of 1.26 eV with it, and a gap of 1.60 eV without.", "The values without an axis are for grains of all orientations side by side. It can conduct under 5% as well along c as it does at best, so the coefficient there is of little use.", "The highest power factor is sought among the dopings of 10¹⁷ to 10²¹ per cm³ that give the coefficient the carriers' own sign, and leave the Fermi level within 0.5 eV of the gap. At 900 K it is still rising at one of those limits.", "The remaining notes are on the crystal's structure and ground state.", "The ground state's band edges weren't searched for again with spin–orbit coupling, so its gap with that may be too wide."]}, "run_times": {"this_property": ["Our DFT code, r²SCAN single point with band energies, 7 runs (8 atoms, 64 k-points): from 5 s (bands at 10 k-points) to 10 s (bands at 131 k-points) on 4 vCPUs (Intel Xeon), summing to 50 s.", "Gaussian-process model of a hybrid's correction to the bands, 3 runs: 1 to 2 s each on 4 vCPUs, summing to 4 s.", "Our DFT code, HSE06 single point with band energies, 2 runs (8 atoms, 36 k-points, light settings): 86 s (bands at 20 k-points) and 2.3 min (bands at 28 k-points) on 16 vCPUs (AMD EPYC).", "BoltzTraP2, band interpolation and Boltzmann transport (8 atoms, 4 bands, 247 irreducible k-points): 9 s on 4 vCPUs (AMD EPYC).", "BoltzTraP2, band interpolation and search for valleys (8 atoms, 4 bands, 247 irreducible k-points): 8 s on 4 vCPUs (Intel Xeon).", "Together these used 65 vCPU-minutes."]}}